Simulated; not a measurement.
{"formula": "CeCu2Al3", "space_group": "P6/mmm", "property": "electric field gradients and quadrupole couplings", "method": {"name": "r²SCAN", "program": "dft", "known_error": "In our tests on 74 crystals, none a known magnet or with a U, 83 quadrupole couplings lay typically 10% from the measured ones, but small ones can be far off, and in four salts with nearly degenerate d orbitals Fe's Mössbauer splittings were mostly 1.6 to 3 times too large."}, "notes": ["The gradients are for atoms at rest. Vzz is the tensor's principal value of largest size. A coupling is the size of eQVzz/h, for the isotope's tabulated quadrupole moment Q (Stone, IAEA, INDC(NDS)-0833, 2021).", "Spin–orbit coupling is left out, which can move the gradients at and beside Ce. In our tests it moved some heavy elements' by next to nothing, and Bi's in Bi₂Se₃ by over half.", "The gradients are those of the magnetic state, whose order, uneven filling of the orbitals or slight distortion can give a site a gradient or an asymmetry that the structure's symmetry forbids. Where it makes a site's atoms differ, the largest is given. An NQR line leaves out the hyperfine field of that order, which would split it.", "The remaining notes are on the crystal's structure and ground state.", "r²SCAN leaves the 4f electron of trivalent Ce at the Fermi level, which can make an insulator a metal. A partly filled 4f shell has several states in r²SCAN, and a calculation can end in one that is up to 0.1 eV per atom above the lowest.", "r²SCAN can give a metal moments that are too large, or that the real one lacks, and can choose the wrong order."], "caution": "Some of these results are doubtful; see the notes after them.", "structure": {"cell": {"a": 5.403, "c": 4.076}, "sites": [["Ce", "1a", 0, 0, 0], ["Cu", "2c", "1/3", "2/3", 0], ["Al", "3g", 0.5, 0, 0.5]], "relaxed_in": "r²SCAN", "starting_structure": "a calculated one from the Open Quantum Materials Database"}, "values": {"sites": {"Ce": {"Vzz_1e21_V_per_m2": null}, "Cu": {"Vzz_1e21_V_per_m2": -0.75, "asymmetry": 0.05, "Vzz_axis": "along c", "isotope": "63Cu", "quadrupole_coupling_size_MHz": 3.98, "highest_NQR_line_MHz": 1.99}, "Al": {"Vzz_1e21_V_per_m2": 0.67, "asymmetry": 0.74, "isotope": "27Al", "quadrupole_coupling_size_MHz": 2.37, "highest_NQR_line_MHz": 0.654}}}, "ground_state": {"method": "r²SCAN", "program": "dft", "energy_above_hull_meV_per_atom": 0, "magnetic_order": "ferromagnetic", "kind_of_order_is_decided_in_this_method": false}, "notes_on_the_results": {"notes": ["In 10²¹ V/m², Vzz comes out as +7.31 (asymmetry 0.00) at Ce. That isn't given as a value, since the f shell may be partly filled, and this calculation can't be relied on for which of its orbitals are filled.", "At Cu, a coarser mesh of k-points changes the gradient by 10%.", "By Löwdin's projections, Cu's d orbitals hold 9.70 electrons, and dxy + dx²−y² − (dxz + dyz)/2 − dz² is +0.04, with z along the axis of Vzz. These counts move charge from anions to cations, so they compare only between sites with like neighbours, and to about 0.03 electron. A positive imbalance makes Vzz more positive, but uneven p orbitals, which aren't counted, often outweigh it.", "At Al, a coarser mesh of k-points may change the gradient by up to a quarter, or by 0.04 × 10²¹ V/m² where it is small.", "The remaining notes are on the crystal's structure and ground state.", "The magnetic order is undecided, since the lowest states are too close to rank with confidence."]}, "run_times": {"this_property": ["r²SCAN single point with electric field gradients, 2 runs (24 atoms, spin-polarised): 5.8 min (243 k-points) and 23 min (540 k-points) on 32 vCPUs.", "r²SCAN single point with electric field gradients, with its SCF unconverged (24 atoms, 243 k-points, spin-polarised): 7.5 min on 16 vCPUs (AMD EPYC).", "r²SCAN single point, with its SCF unconverged (24 atoms, 243 k-points, spin-polarised): 4.7 min on 16 vCPUs (AMD EPYC).", "r²SCAN single point (24 atoms, 243 k-points, spin-polarised): 12 min on 32 vCPUs (AMD EPYC).", "Together these used 25 vCPU-hours."]}}